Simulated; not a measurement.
{"formula": "Zn2SiO4", "space_group": "I-42d", "property": "orbital make-up of the electronic states", "method": {"name": "r²SCAN, with Löwdin's projections of the states", "program": "our DFT code", "known_error": "In our tests on 61 crystals, our DFT code and VASP agreed within 0.05 eV on a centre and 1 point on a share nine times in ten, but another choice of orbitals often changes a share by 10 to 60% of itself, and typically moves a centre by 0.1 eV, or by 0.3 for an early metal's d and 0.7 for a metal's p."}, "notes": ["Our DFT code projects the states on free atoms' orbitals, made orthogonal by Löwdin's method, and our own script averages over energy, so counts and shares are approximate.", "A shell's centre is the mean energy of the middle 80% of its filled states, over all its element's atoms, and its marks are the means around their 10% and 90% points. Its count includes its share of the bonds, so a formally empty shell has one too.", "What a shell has below the lowest energy that is counted, as in the 2s bands of N, O and F, is left out, so its count can be short.", "In our tests against measurement (in arXiv:1505.05245 and arXiv:2007.11150), r²SCAN put the d states of Zn and Cd 1.6 to 3.2 eV too high.", "Energies are from the valence-band top, and states are counted down to −12 eV, or −17 for Zn 3d. A shell may have gaps between its marks, so its centre is a mean and needn't be a level. Weight in a distant band can pull a mark far out, and the centre too.", "The shares of the highest filled and the lowest empty state are means over any states that are degenerate with them. Those within 0.3 eV can differ, since a flatter band nearby can outweigh that state.", "The remaining notes are on the crystal's structure and ground state.", "The measured crystal that matches it was made under high pressure, and may be only metastable at normal pressure.", "A real form can lie above another if it is made at high pressure or temperature. DFT can also misrank two forms, as r²SCAN puts rutile above anatase, and hcp Co above bcc.", "The gap in r²SCAN is typically 20 to 30% too narrow, by our tests."], "caution": "Some of these results are doubtful; see the notes after them.", "structure": {"cell": {"a": 7.013, "c": 6.442}, "sites": [["Zn", "8d", 0.3438, 0.25, 0.125], ["Si", "4a", 0, 0, 0], ["O", "16e", 0.0151, 0.693, 0.3921]], "relaxed_in": "r²SCAN", "starting_structure": "a measured one from the Crystallography Open Database"}, "values": {"filled_shells": {"Zn 3d": {"electrons_per_atom": 9.9, "centre_eV": -3.99, "lower_mark_eV": -5.3, "upper_mark_eV": -1.8}, "Si 3p": {"electrons_per_atom": 0.9, "centre_eV": -4.32, "lower_mark_eV": -5.7, "upper_mark_eV": -1.7}, "O 2p": {"electrons_per_atom": 5.3, "centre_eV": -2.83, "lower_mark_eV": -5.9, "upper_mark_eV": -0.4}}, "shares_within_0.3_eV_of_the_valence_band_top_percent": {"O 2p": 83, "Zn 3d": 15, "the rest": 2}, "shares_within_0.3_eV_of_the_conduction_band_bottom_percent": {"O 2p": 4, "the rest": 96}, "shares_of_the_highest_filled_state_percent": {"O 2p": 82, "Zn 3d": 16, "the rest": 1}, "shares_of_the_lowest_empty_state_percent": {"O 2p": 1, "the rest": 99}}, "ground_state": {"method": "r²SCAN", "program": "our DFT code", "energy_above_hull_meV_per_atom": 15, "magnetic_order": "none"}, "notes_on_the_results": {"notes": ["The rest of the states lies in shells that aren't named, such as most elements' outer s, or in no orbital, as between the atoms. At the conduction-band bottom it is so large that the named shells are a poor description. Most metals' empty p shells aren't projected on, so their neighbours' counts and shares take in part of that weight.", "The remaining notes are on the crystal's structure and ground state.", "The crystal lies 15 meV per atom above another structure of this formula, a measured one (COD 9007627) in space group R-3."]}, "run_times": {"this_property": ["Our DFT code, r²SCAN single point with density of states (14 atoms, 6×6×6 k-mesh, 12×12×12 k-mesh for the density of states): 11 s on 16 vCPUs (AMD EPYC)."]}}